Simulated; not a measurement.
{"formula": "K2Na2OsO6", "space_group": "C2/m", "property": "refractive index and optical absorption", "method": {"name": "r²SCAN by independent particles, moved to HSE06's gap, without excitons, local fields, phonons or spin–orbit coupling", "program": "dft", "known_error": "In our tests on 54 crystals with direct gaps over 1.2 eV, it missed the refractive index measured below the gap by 3% on average, while Abbe numbers were about a quarter too high, and absorption near the edge was often only half the measured."}, "notes": ["If p, d or f levels of Os form a band edge, spin–orbit coupling mixes them, which can brighten a weak or forbidden transition, though not one that parity forbids, and can shrink the spread between polarisations.", "The onsets share the error of HSE06's gap. In our tests on 13 compounds of Ru, Rh or Os without moments, to which it gave under 2.3 eV, HSE06's gap was always wider than the measured one, by 0.35 eV on average.", "Coordinates of k are in the reciprocal axes of the conventional cell.", "The remaining notes are on the crystal's structure and ground state.", "The gap in r²SCAN is typically 20 to 30% too narrow, by our tests."], "caution": "Some of these results are doubtful; see the notes after them.", "values": {"refractive_index_at_long_wavelengths": 2.12, "electronic_permittivity": 4.5, "refractive_index_at_589_nm": 2.33, "refractive_index_at_589_nm_by_polarisation": {"at 3° from c": 2.29, "nearly perpendicular to the bc plane": 2.32, "along b": 2.39}, "birefringence_at_long_wavelengths": 0.053, "birefringence_at_589_nm": 0.093, "abbe_number": null, "onset_of_direct_absorption_at_1_per_μm_eV": 2.81, "onset_above_band_gap_eV": 0.29, "onset_of_direct_absorption_at_10_per_μm_eV": 3.32, "direct_absorption_at_589_nm_per_μm": 0, "efficiency_of_an_ideal_solar_cell_0.5_μm_thick_by_direct_absorption_percent": 6.5}, "structure": {"cell": {"a": 5.875, "b": 9.528, "c": 6.311, "beta": 109.73}, "sites": [["K", "4g", 0, 0.1836, 0], ["Na", "4h", 0, 0.3409, 0.5], ["Os", "2c", 0, 0, 0.5], ["O", "4i", 0.1953, 0, 0.3215], ["O", "8j", 0.1936, 0.138, 0.6801]], "relaxed_in": "r²SCAN", "starting_structure": "a calculated one from the Alexandria database"}, "ground_state": {"method": "r²SCAN", "program": "dft", "energy_above_hull_meV_per_atom": 24, "magnetic_order": "none"}, "notes_on_the_results": {"notes": ["Every transition is moved up by 0.91 eV, which makes the least direct gap 2.52 eV, as in HSE06. That is also its band gap.", "The transition across r²SCAN's least direct gap, at the zone-boundary point k = (0, 1, 0), is forbidden or nearly so: its Kane energy 2|p|²/m is under 0.01 eV. No transition at that point up to 3.0 eV higher has a mean Kane energy of 1 eV.", "Some polarisation reaches 1 per μm at 2.77 eV, and at 2.90 eV all of them do, a spread of 0.13 eV. The first polarisation lies along b and the last at 49° from c, 90° apart.", "Up to 10 eV, the mean ε₂, smoothed by 0.1 eV, has peaks of 14 at 3.8 eV, 4.2 at 5.3 eV and 4.6 at 8.9 eV.", "The mean index rises by 0.2309 from 656 to 486 nm, for an Abbe number of 5.8, which doesn't count, since the crystal absorbs at or near those wavelengths.", "Sunlight (AM1.5G) offers 6.0 mA/cm² above the band gap of 2.52 eV, of which a film 500 nm thick on a mirror, with no reflection at its front, absorbs 3.2. With only the radiative loss of a perfect absorber with that gap, a film's efficiency would be 6.5%.", "Spin–orbit coupling, which is left out, narrows the least direct gap by 0.07 eV, and may move the onsets by as much."]}, "run_times": {"this_property": ["HSE06 single point with band energies (11 atoms, 63 k-points, bands at 5 k-points): 29 s on 16 vCPUs (Intel Xeon).", "r²SCAN single point with independent-particle optics (11 atoms, 100 k-points, 85 bands, k·p interpolation between the k-points): 47 s on 4 vCPUs (Intel Xeon).", "r²SCAN single point with independent-particle optics (11 atoms, 100 k-points, 1 k-point for the optics, 22 empty bands): 17 s on 4 vCPUs (Intel Xeon).", "Together these used 12 vCPU-minutes."]}}